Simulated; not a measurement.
{"formula": "Pd2GaAl2", "space_group": "P-3m1", "property": "plasma frequency and Fermi velocity", "method": {"name": "r²SCAN", "program": "The DFT code and BoltzTraP2 26.3.1", "known_error": "In our tests on 28 metals, its plasma frequencies missed the measured ones by 13% in the median and were mostly too high, most of all in the magnets Fe and FeSn, at 1.7 and 2.6 times the measured."}, "notes": ["BoltzTraP2 interpolated the bands from 306 irreducible k-points. The sums over the Fermi surface are at 300 K, without spin–orbit coupling. The plasma frequency is Drude's, unscreened. All electrons are taken to have one mean free path λ, which isn't calculated. Correlations that make electrons heavier are left out."], "values": {"plasma_frequency_eV": 5.96, "rms_fermi_velocity_1e5_m_per_s": 9.86, "resistivity_times_mean_free_path_1e-16_ohm_m2": 14.3, "lowest_plasma_frequency_eV": 4.72, "highest_plasma_frequency_eV": 6.49, "resistivity_times_mean_free_path_along_best_axis_1e-16_ohm_m2": 12.2, "resistivity_times_mean_free_path_along_worst_axis_1e-16_ohm_m2": 22.0}, "structure": {"cell": {"a": 4.218, "c": 5.185}, "sites": [["Pd", "2d", "1/3", "2/3", 0.161], ["Ga", "1a", 0, 0, 0], ["Al", "2d", "1/3", "2/3", 0.6456]], "relaxed_in": "r²SCAN", "starting_structure": "a calculated one from the Alexandria database"}, "ground_state": {"method": "r²SCAN", "program": "dft", "energy_above_hull_meV_per_atom": 33, "magnetic_order": "none"}, "notes_on_the_results": {"notes": ["The plasma frequency is 6.49 eV in the ab plane and 4.72 along c, with a root mean square of 5.96. On their own k-mesh, these sums have 0.22 states per eV and atom at the Fermi level.", "The resistivity times λ is 12.2 × 10⁻¹⁶ Ω m² in the ab plane and 22.0 along c, with a harmonic mean of 14.3."]}, "run_times": {"this_property": ["r²SCAN single point with band energies, 3 runs (5 atoms, 800 k-points): from 11 s (bands at 101 k-points) to 15 s (bands at 320 k-points) on 4 vCPUs (AMD EPYC), summing to 40 s.", "BoltzTraP2, band interpolation and Boltzmann transport, 2 runs (5 atoms, 4 bands): 7 s (306 irreducible k-points) and 9 s (101 irreducible k-points) on 4 vCPUs (Intel Xeon).", "Together these used 3.7 vCPU-minutes."]}}